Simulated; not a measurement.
{"formula": "TbBi2O4Br", "space_group": "P4/mmm", "property": "dielectric response", "method": {"name": "r²SCAN perturbation theory, at 0 K", "program": "our DFT code", "known_error": "In our tests of r²SCAN on salts of Pb or Bi, without spin–orbit coupling, the static permittivity was typically 17% from the measured one and up to 68% (12 crystals), and no electronic permittivity under 10 was compared with a measurement, but no tested crystal had 4f in the core."}, "notes": ["The indices and the reflectance, at normal incidence, hold well below the gap and above the vibrations, and the polarisability is by Clausius and Mossotti's relation. A single permittivity is a mean over directions, and the single index and the reflectance follow from the mean electronic permittivity. The principal indices are listed lowest first, and the birefringence is their spread.", "Tensors have x along a and y in the plane of a and b, and a Born tensor is that of the atom at its site's listed position, with a row for each direction of the field.", "The listed frequencies are harmonic, at Γ and transverse, with each degenerate set given once. Stability away from Γ wasn't calculated.", "The remaining notes are on the crystal's structure and ground state.", "Tb is calculated as trivalent, with its 4f electrons held in the core, so their moment and levels are left out. Its PAW file is pslibrary's, regenerated with an added f projector that was set by agreement with VASP.", "Tb's filled 4f level can really lie above the anions' bands, and narrow the gap greatly.", "The gap in r²SCAN is typically 20 to 30% too narrow, by our tests.", "With spin–orbit coupling a gap in r²SCAN is usually too narrow, so it needn't be nearer the real one than the gap without.", "The ground state's values with spin–orbit coupling are our DFT code's without it, plus the changes that VASP finds in r²SCAN, since our DFT code can't add it with our PAW files that hold 4f electrons in the core."], "caution": "The crystal's structure or ground state is in some doubt; see the notes after the results.", "structure": {"cell": {"a": 3.886, "c": 9.265}, "sites": [["Tb", "1a", 0, 0, 0], ["Bi", "2h", 0.5, 0.5, 0.2683], ["O", "4i", 0, 0.5, 0.1497], ["Br", "1b", 0, 0, 0.5]], "relaxed_in": "r²SCAN", "starting_structure": "a measured one from the Crystallography Open Database"}, "values": {"static_permittivity": 24.3, "electronic_permittivity": 5.38, "ionic_permittivity": 18.9, "refractive_index": 2.32, "principal_refractive_indices": [2.207, 2.373, 2.373], "birefringence": 0.166, "reflectance_below_the_gap": 0.158, "electronic_polarisability_Å3_per_formula_unit": 19.8, "static_permittivity_tensor": [[28.3, 0, 0], [0, 28.3, 0], [0, 0, 16.1]], "electronic_permittivity_tensor": [[5.63, 0, 0], [0, 5.63, 0], [0, 0, 4.87]], "born_charges_e": [{"site": "Tb", "mean": 4.23, "tensor": [[3.73, 0, 0], [0, 3.73, 0], [0, 0, 5.22]]}, {"site": "Bi", "mean": 4.33, "tensor": [[5.1, 0, 0], [0, 5.1, 0], [0, 0, 2.79]]}, {"site": "O", "mean": -2.76, "tensor": [[-3.86, 0, 0], [0, -2.18, 0], [0, 0, -2.24]]}, {"site": "Br", "mean": -1.85}], "infrared_active_frequencies_cm-1": [68, 79, 107, 195, 269, 417, 458], "permittivity_that_each_adds": [6.67, 2.78, 0.53, 0.03, 7.56, 0.93, 0.38], "other_optical_frequencies_cm-1": [59, 123, 277, 310, 431, 463, 543], "highest_polar_longitudinal_frequency_cm-1": 534}, "ground_state": {"method": "r²SCAN", "program": "our DFT code", "energy_above_hull_meV_per_atom": 0, "magnetic_order_without_4f_moments": "none"}, "notes_on_the_results": {"notes": ["Of the 18.9 that the ions add to the mean permittivity, 7.56 comes from the vibration at 269 cm⁻¹ (kinetic energy 89% O), 6.67 from that at 68 cm⁻¹ (88% Br and 11% Bi) and 2.78 from that at 79 cm⁻¹ (86% Br). The polar vibrations' mean frequency, weighted by what each adds and taken over inverse squares, is 97 cm⁻¹.", "The lowest optical vibration's kinetic energy is 96% Bi, and the highest one's 96% O.", "The structure's symmetry forbids piezoelectricity.", "The remaining notes are on the crystal's structure and ground state.", "The ground state's band edges weren't searched for again with spin–orbit coupling, so its gap with that may be too wide."]}, "run_times": {"this_property": ["Our DFT code, r²SCAN DFPT Γ-point phonons, permittivity and Born charges with their ground state (8 atoms, 100 k-points, 400-point k-mesh for the field's response in a reduced basis, 1,176-point k-mesh for the sum of the electric susceptibility): 80 s on 16 vCPUs (AMD EPYC)."]}}